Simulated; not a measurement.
{"formula": "Zn3As2O6", "space_group": "Pbam", "property": "band gap under pressure", "method": {"name": "r²SCAN, from cells of slightly less and more volume with the shape and atoms relaxed, at 0 K", "program": "dft", "known_error": "In our tests of r²SCAN on nine mostly stiff crystals without moments, the gap's dE/d ln V was on average 1.0 eV from the measured one and its dE/dP 7 meV per GPa, though a soft crystal's error per GPa can be many times that."}, "notes": ["The remaining notes are on the crystal's structure and ground state.", "The gap in r²SCAN is typically 20 to 30% too narrow, by our tests."], "caution": "Some of these results are doubtful; see the notes after them.", "structure": {"cell": {"a": 6.139, "b": 14.375, "c": 7.818}, "sites": [["Zn", "4e", 0, 0, 0.1852], ["Zn", "8i", 0.067, 0.2217, 0.2844], ["As", "4g", 0.0885, 0.6254, 0], ["As", "4h", 0.2268, 0.4017, 0.5], ["O", "4g", 0.1657, 0.0614, 0], ["O", "4h", 0.164, 0.2812, 0.5], ["O", "8i", 0.0863, 0.8957, 0.3261], ["O", "8i", 0.1524, 0.6998, 0.1748]], "relaxed_in": "r²SCAN", "starting_structure": "a measured one from the Crystallography Open Database"}, "values": {"gap_slope_with_pressure_meV_per_GPa": null, "gap_slope_with_log_volume_eV": null, "least_direct_gap_slope_with_log_volume_eV": null, "hydrostatic_bulk_modulus_GPa": 47.1}, "ground_state": {"method": "r²SCAN", "program": "dft", "energy_above_hull_meV_per_atom": 0, "band_gap_eV": 3.9, "magnetic_order": "none"}, "notes_on_the_results": {"notes": ["With 2% less and more volume (steps of 0.02 in ln V), and the shape and atoms relaxed, the pressure changes by +0.91 and −0.97 GPa, which is a bulk modulus of 47.1 GPa. Each 1% of volume changes a by 0.80%, b by −0.06% and c by 0.26%.", "The r²SCAN gap changes by −15 meV when squeezed and by +24 meV when stretched. Those make no single slope. The squeezed side alone gives a dE/d ln V of 0.73 eV and the stretched side 1.20, and neither counts as a result.", "The least direct gap changes by −15 meV when squeezed and by +24 meV when stretched. Those make no single slope. The squeezed side alone gives a dE/d ln V of 0.73 eV and the stretched side 1.20, and neither counts as a result."]}, "run_times": {"this_property": ["r²SCAN relaxation in a fixed cell, 8 runs (44 atoms, 60 k-points): from 28 s (2 steps) to 56 s (6 steps) on 16 vCPUs, summing to 6.1 min.", "r²SCAN single point with band energies, 3 runs (44 atoms, 18 k-points): from 18 s (bands at 33 k-points) to 28 s (bands at 24 k-points) on 16 vCPUs (AMD EPYC), summing to 66 s.", "Together these used 1.9 vCPU-hours."]}}